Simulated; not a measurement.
{"material": "an amorphous solid of 3.9% Ag, 33.6% Sb, 62.5% Te by atoms", "nominal_atomic_percent": {"Ag": 3.9, "Sb": 33.6, "Te": 62.5}, "how_its_cells_were_made": "The learned potential PET-MAD-S 1.6 cooled 6 melts of about 101 atoms (starting temperature 900 to 1100 K) at 7.4 to 8.5 K/ps, under 1 GPa and with its pressure corrected to DFT's, to 45% of their starting temperature, and then to 300 K in a few ps. VASP, in r²SCAN+rVV10 without spin, then relaxed each glass's atoms and volume at 0 K. The melts were cooled under a load, which was chosen to bring six trial glasses near their measured densities. So fast a quench leaves more disorder than a real glass has, and the composition may really crystallise or unmix.", "cell": "Number 6 of 6. One cell's values scatter about the glass's.", "atoms_in_the_cell": {"Ag": 4, "Sb": 34, "Te": 63}, "structure": {"method": "A learned potential's quench, last relaxed in r²SCAN+rVV10 by our DFT code.", "cubic_cell_side_angstrom": 15.193, "positions_angstrom": {"Ag": [[9.13, 12.49, 3.9], [8.96, 5.82, 7.41], [14.6, 0.76, 4.31], [8.24, 8.55, 8.06]], "Sb": [[5.46, 2.77, 11.4], [13.72, 12.4, 10.87], [12.98, 12.22, 5.08], [6.74, 14.82, 1.42], [10.63, 9.38, 12.02], [0.57, 10.28, 0.82], [10.42, 0.3, 6.47], [12.23, 8.11, 1.14], [14.03, 8.85, 5.39], [12.03, 12.02, 0.93], [4.69, 5.92, 6.35], [7.56, 3.06, 4.53], [2.69, 8.78, 13.27], [4.73, 13.33, 10.78], [2.02, 2.18, 4.11], [4.85, 15.05, 3.7], [7.0, 8.27, 13.83], [6.56, 13.53, 7.2], [1.22, 13.42, 11.17], [12.91, 6.96, 9.45], [5.72, 5.65, 10.63], [14.74, 4.13, 1.52], [3.37, 3.47, 14.92], [8.41, 12.42, 13.76], [0.3, 4.37, 7.21], [0.15, 4.99, 12.9], [7.07, 4.75, 0.38], [2.32, 14.59, 7.52], [11.06, 14.94, 12.3], [11.64, 3.01, 9.48], [5.88, 10.01, 4.94], [12.4, 4.0, 4.42], [11.21, 4.38, 0.12], [4.65, 11.19, 0.53]], "Te": [[3.13, 5.43, 9.43], [2.74, 2.59, 12.3], [9.53, 9.78, 14.68], [11.5, 9.41, 8.69], [10.0, 12.07, 11.36], [2.26, 12.06, 8.89], [0.29, 13.66, 5.41], [1.15, 1.9, 0.79], [6.6, 4.37, 7.69], [4.29, 12.66, 5.69], [9.81, 7.95, 5.84], [11.24, 12.82, 7.34], [5.82, 10.7, 12.81], [1.6, 8.92, 5.99], [4.73, 0.33, 9.0], [1.65, 7.8, 9.36], [10.45, 5.57, 9.85], [9.82, 14.77, 14.82], [4.65, 14.33, 14.7], [8.59, 2.79, 1.86], [8.13, 0.08, 4.78], [11.71, 2.64, 12.36], [9.15, 5.75, 13.94], [8.67, 2.4, 9.99], [2.78, 14.09, 2.03], [3.06, 8.29, 3.71], [5.48, 8.5, 7.32], [14.62, 7.69, 2.6], [12.86, 1.92, 2.54], [7.28, 12.08, 1.79], [2.08, 11.59, 13.87], [0.66, 0.64, 9.64], [13.76, 2.26, 6.6], [2.9, 11.11, 2.88], [6.71, 2.49, 13.94], [0.3, 8.27, 11.79], [8.34, 8.27, 10.83], [10.82, 5.82, 2.52], [11.46, 13.9, 3.41], [2.77, 2.55, 6.8], [13.49, 13.97, 13.25], [9.02, 15.09, 8.97], [4.82, 6.29, 13.27], [6.68, 14.65, 12.48], [13.39, 14.47, 8.91], [13.14, 6.35, 6.64], [6.25, 5.89, 3.86], [10.05, 3.54, 5.99], [8.18, 11.24, 6.18], [14.15, 10.21, 8.16], [0.92, 4.76, 3.95], [7.96, 8.08, 3.75], [4.07, 9.46, 10.92], [6.53, 11.71, 9.33], [12.85, 6.23, 13.74], [1.67, 5.8, 0.06], [14.6, 12.55, 1.99], [5.42, 8.45, 1.11], [11.19, 10.14, 2.92], [13.42, 10.08, 14.29], [14.36, 4.18, 9.89], [14.28, 2.35, 13.67], [4.57, 2.75, 2.87]]}}, "density": {"method": "The volume that VASP's r²SCAN+rVV10 gave after the learned potential's quench.", "known_error": "It was about 4% under the measured density in 32 chalcogenide glasses and films.", "g_per_cm3": 5.97}, "thermal_conductivity": {"method": "Calculated by the harmonic theory of Allen and Feldman, in r²SCAN+rVV10 without spin, by our plane-wave PAW DFT code. That relaxed the cell's atoms again at its volume, to 0.003 eV/Å, and found its force constants by perturbation theory, at 420 eV and Γ. They were interpolated to 4×4×4 wavevectors. The long-ranged forces of the Born charges are left out in this cell, where the filled and empty levels at that k-point, which may be a defect's, lie within 0.5 eV, and the levels there are smeared by 0.05 eV. A mode's diffusivity sums its couplings to the others by the heat flux, and we gave that sum's delta function a Gaussian's standard deviation of 0.26 meV, which is four spacings of the lower half of the modes. The modes have Bose–Einstein statistics, and the structure is frozen at every temperature. Anharmonicity, the long free paths of sound waves, any electrons' heat and a film's interfaces are left out.", "known_error": "It usually reads low, and it failed its check on changes. For about 35 chalcogenide glasses and films at room temperature, it gave a median of about 0.75 of the measured value, and 0.6 to 1.15 for eight in ten. Most bulk selenides read about 0.7, as did Ge₂Sb₂Te₅, the best-measured film, while one laboratory's films and two Te-rich glasses mostly read high. It followed the changes among bulk Ge–Ga–Se glasses, but among like tellurides it did worse than assuming none. Other temperatures are unchecked, and many such glasses soften or crystallise below 600 K.", "cautions": ["Some of these results are doubtful; see the notes after them."], "at_300_k_w_per_m_k": 0.158, "along_x_y_and_z_at_300_k_w_per_m_k": [0.16, 0.145, 0.17], "by_temperature_w_per_m_k": {"100 K": 0.148, "150 K": 0.154, "200 K": 0.157, "250 K": 0.158, "300 K": 0.158, "400 K": 0.159, "500 K": 0.159, "600 K": 0.159}, "notes_on_the_results": {"cautions": ["In this cell, some interpolated modes away from Γ are imaginary, and are left out."]}}, "run_times": ["r²SCAN+rVV10 relaxation, perturbation theory and Allen–Feldman sums in our DFT code (101 atoms): 5,479 s on 16 vCPUs (AMD EPYC)."]}